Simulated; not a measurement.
{"formula": "TmOI", "space_group": "P4/nmm", "property": "point defect", "of": {"defect": "I vacancy"}, "method": {"name": "r²SCAN+rVV10 supercell at one k-point, searched from several starting structures in PBEsol, corrected for its size, and set against HSE06's band edges", "program": "VASP 6.6.1, with our DFT code for the band edges and the permittivity, and pydefect 0.10.1 for the correction", "known_error": "Seven anion vacancies' levels were 0.6 eV from measured ones on average; formation energies were 0.5 eV off for Schottky and Frenkel pairs, nearly all in halides, and a like calculation of neutral oxygen vacancies was 0.8 eV off."}, "notes": ["Charges from +1 to −1 were calculated, in a supercell of 48 atoms whose images lie 10.9 Å apart. There, at one mean-value k-point, away from Γ, VASP relaxed five defect structures with PBEsol, and then, with r²SCAN+rVV10, the best at each charge that the defect held. A relaxation stops, often at its first step in the second functional, once it is predicted to gain under 4 meV more in the first or 8 meV in the second, and that gain is counted. One that runs out of steps may have up to 50 meV left. The size correction (after Kumagai and Oba) uses a static permittivity of 5.8 to 15.6 by axis.", "The competing phases have Tm only as trivalent, so a real phase with another valence could raise the defect's least cost.", "The remaining notes are on the crystal's structure and ground state.", "Tm is calculated as trivalent, with its 4f electrons held in the core, so their moment and levels are left out. Its PAW file is pslibrary's, regenerated with an added f projector that was set by agreement with VASP.", "Tm's empty 4f level may really lie below the conduction band, and narrow the gap.", "The gap in r²SCAN+rVV10 is usually too narrow, unless a real 4f level lies inside it.", "With spin–orbit coupling a gap in r²SCAN+rVV10 is usually too narrow, so it needn't be nearer the real one than the gap without.", "The ground state's values with spin–orbit coupling are our DFT code's without it, plus the changes that VASP finds in r²SCAN, since our DFT code can't add it with our PAW files that hold 4f electrons in the core."], "caution": "Some of these results are doubtful; see the notes after them.", "values": {"host_band_gap_eV": 4.27, "stable_charges": [1, 0, -1], "transition_levels": [{"charges": "+1/0", "above_valence_band_eV": 3.25, "below_conduction_band_eV": 1.02}, {"charges": "0/-1", "above_valence_band_eV": 3.9, "below_conduction_band_eV": 0.37}], "formation_energy_with_fermi_level_at_valence_band_top_eV": {"+1": -2.32, "0": 0.94, "-1": 4.84}, "formation_energy_with_fermi_level_in_mid_gap_eV": -0.18, "growth_for_these_energies": {"favours_the_defect": "most", "chemical_potentials_from_elements_at_0_K_eV": {"I": -2.5}, "in_equilibrium_with": ["elemental Tm", "solid Tm₂O₃ from the Materials Project"]}, "opposite_growth": {"chemical_potentials_from_elements_at_0_K_eV": {"I": -1.06}, "in_equilibrium_with": ["I₂ gas at 1000 K and 1 bar"], "adds_to_formation_energy_eV": 1.44}, "unpaired_electrons": {"+1": 0, "0": 1, "-1": 0}, "capture_of_a_carrier": {"charge_before": 0, "captures": "hole", "zero_phonon_line_eV": 3.26, "relaxation_energy_eV": 0.67, "mean_phonon_energy_meV": 41, "huang_rhys_factor": 16.3, "classical_barrier_to_nonradiative_capture_eV": 2.48, "emission_peak_if_radiative_eV": 2.58, "emission_width_at_300_K_eV": 0.48}}, "structure": {"origin_choice": 2, "cell": {"a": 3.85, "c": 9.156}, "sites": [["Tm", "2c", 0.25, 0.25, 0.1155], ["O", "2a", 0.75, 0.25, 0], ["I", "2c", 0.25, 0.25, 0.6786]], "relaxed_in": "r²SCAN+rVV10", "starting_structure": "a measured one from the Crystallography Open Database"}, "ground_state": {"method": "r²SCAN+rVV10", "program": "our DFT code", "energy_above_hull_meV_per_atom": 0, "magnetic_order_without_4f_moments": "none"}, "notes_on_the_results": {"notes": ["Aligned by the mean electrostatic potential, HSE06's valence-band top lies 0.34 eV below r²SCAN+rVV10's, and its conduction-band bottom 0.23 eV above r²SCAN+rVV10's, whose gap is 3.70 eV with the supercell's settings. These values leave out spin–orbit coupling, which narrows the ground state's gap by 0.22 eV. The 4f electrons of Tm are held in the core, so any band edge, level or trapping that they would bring is left out. Unless it is said below, a deep level stays put while those edges move, so its depth changes by that edge's shift.", "At a charge of +1, its 5 nearest Tm (at first 3.31 to 4.00 Å away) move about 0.05 Å outwards, its 4 nearest O (at first 3.52 Å away) move about 0.05 Å inwards, and its 4 nearest I (at first 3.85 Å away) move about 0.3 Å inwards. At a charge of 0, with one unpaired electron and 64% of the atoms' spin on four Tm, its 5 nearest Tm (at first 3.31 to 4.00 Å away) move by under 0.05 Å on average, its 4 nearest O (at first 3.52 Å away) move about 0.05 Å outwards, and its 4 nearest I (at first 3.85 Å away) move about 0.2 Å inwards. At a charge of −1, its 5 nearest Tm (at first 3.31 to 4.00 Å away) move about 0.05 Å inwards, its 4 nearest O (at first 3.52 Å away) move about 0.1 Å outwards, and its 4 nearest I (at first 3.85 Å away) move about 0.15 Å inwards.", "At a charge of 0 the defect can capture a hole from the valence-band top, which frees 3.26 eV. The atoms then move, by 3.4 amu^½ Å in mass-weighted distance, and give 0.67 eV to phonons, so the emission peaks at 2.58 eV. Of that relaxation, 0.29 eV is the correction for the cell's size, mostly for the ions' polarisation beyond it. The motion and its forces are only those within the cell. By the forces that set off that motion, the phonons' mean energy is 41 meV, and so the Huang–Rhys factor is 16. That makes the band 0.39 eV wide at half its height in the cold, and 0.48 eV at 300 K. The two states' parabolas cross 2.5 eV up, which is the classical barrier to capture without light. Any error in HSE06's gap passes into these energies. Stiff modes rule the phonons' mean energy, so the Huang–Rhys factor is a lower bound. The hole is taken from its band's edge, though by this method it first traps itself in this crystal, by perhaps 0.25 eV, which would lower the zero-phonon line by as much. In our tests in GaN, this method's emission peaks were 0.15 to 0.9 eV too low.", "I₂ and O₂ are taken as no richer than at 1000 K and 1 bar, and all else is at 0 K. With the Fermi level less than 2.32 eV above the valence-band top its energy is below zero, so it would form until it had pushed the Fermi level back.", "HSE06 often makes so wide a gap too narrow, by a few tenths of an eV or, in the widest, by over 2 eV, so levels may lie further from one edge or both than is given, and one just inside the true gap may be missed. The edges' error also passes into the formation energies of charged states, and of those with a shallow or localised carrier.", "The remaining notes are on the crystal's structure and ground state.", "Learned potentials relaxed some other structures of this formula and put them higher, and DFT didn't calculate them, so one may still be lower.", "The ground state's band edges weren't searched for again with spin–orbit coupling, so its gap with that may be too wide."]}, "run_times": {"this_property": ["Our DFT code, r²SCAN single point, 2 runs (6 atoms): 8 s (294 k-points) and 10 s (72 k-points) on 4 vCPUs (Intel Xeon).", "Our DFT code, r²SCAN single point with band energies, 3 runs (6 atoms): from 6 s (72 k-points, bands at 13 k-points) to 8 s (72 k-points, bands at 65 k-points) on 4 vCPUs (Intel Xeon), summing to 20 s.", "Our DFT code, HSE06 single point with band energies (6 atoms, 36 k-points, bands at 1 k-point): 10 s on 16 vCPUs (AMD EPYC).", "Our DFT code, r²SCAN DFPT Γ-point phonons, permittivity and Born charges with their ground state (6 atoms, 72 k-points, 480-point k-mesh for the field's response in a reduced basis, 1,536-point k-mesh for the sum of the electric susceptibility): 11 min on 4 vCPUs (Intel Xeon).", "pydefect, finite-size charge corrections, 7 runs: 1 to 2 s each on 4 vCPUs, summing to 11 s.", "Its runs, timed or not, include those on the perfect crystal, and any on an element, but not those behind its hull of competing phases."]}}